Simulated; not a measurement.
{"formula": "LaCu2Al9", "space_group": "I4_1/amd", "property": "electric field gradients and quadrupole couplings", "method": {"name": "r²SCAN", "program": "dft", "known_error": "In our tests on 74 crystals, 83 quadrupole couplings of various elements lay typically 10% from the measured ones, and within 25% four times in five, though small ones can be far off."}, "notes": ["The gradients are for atoms at rest. Vzz is the tensor's principal value of largest size. A coupling is the size of eQVzz/h, for the isotope's tabulated quadrupole moment Q (Stone, IAEA, INDC(NDS)-0833, 2021). A site's number counts its element's sites in the structure's order."], "caution": "Some of these results are doubtful; see the notes after them.", "structure": {"origin_choice": 2, "cell": {"a": 10.693, "c": 7.058}, "sites": [["La", "4a", 0, 0.75, 0.125], ["Cu", "8d", 0, 0, 0.5], ["Al", "4b", 0, 0.25, 0.375], ["Al", "32i", 0.1234, 0.0491, 0.1857]], "relaxed_in": "r²SCAN", "starting_structure": "a calculated one from the Alexandria database"}, "values": {"sites": {"La": {"Vzz_1e21_V_per_m2": -1.66, "asymmetry": 0.0, "isotope": "139La", "quadrupole_coupling_size_MHz": 8.29, "highest_NQR_line_MHz": 1.78}, "Cu": {"Vzz_1e21_V_per_m2": -0.62, "asymmetry": 0.31, "Vzz_axis": "towards a neighbouring Al", "isotope": "63Cu", "quadrupole_coupling_size_MHz": 3.32, "highest_NQR_line_MHz": 1.68}, "Al1": {"Vzz_1e21_V_per_m2": -0.44, "asymmetry": 0.0, "isotope": "27Al", "quadrupole_coupling_size_MHz": 1.55, "highest_NQR_line_MHz": 0.464}, "Al2": {"Vzz_1e21_V_per_m2": 0.83, "asymmetry": 0.3, "isotope": "27Al", "quadrupole_coupling_size_MHz": 2.94, "highest_NQR_line_MHz": 0.866}}}, "ground_state": {"method": "r²SCAN", "program": "dft", "energy_above_hull_meV_per_atom": 49, "magnetic_order": "none"}, "notes_on_the_results": {"notes": ["At Cu, a coarser mesh of k-points changes the gradient by 14%.", "By Löwdin's projections, Cu's d orbitals hold 9.68 electrons, and dxy + dx²−y² − (dxz + dyz)/2 − dz² is 0.00, with z along the axis of Vzz. These counts move charge from anions to cations, so they compare only between sites with like neighbours, and to about 0.03 electron. A positive imbalance makes Vzz more positive, but uneven p orbitals, which aren't counted, often outweigh it.", "At La, Al1 and Al2, a coarser mesh of k-points may change the gradient by up to a quarter, or by 0.04 × 10²¹ V/m² where it is small."]}, "run_times": {"this_property": ["r²SCAN single point with electric field gradients, 2 runs (24 atoms): 13 s (256 k-points) and 18 s (500 k-points) on 16 vCPUs (AMD EPYC).", "r²SCAN single point (24 atoms, 256 k-points): 16 s on 16 vCPUs (AMD EPYC).", "Together these used 13 vCPU-minutes."]}}